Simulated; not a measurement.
{"material": "amorphous Ta₅₆Pb₂₉Ti₈Ge₇ oxide", "nominal_atomic_percent": {"Ge": 2.34, "O": 66.56, "Pb": 9.7, "Ta": 18.73, "Ti": 2.68}, "how_its_cells_were_made": "The learned potential PET-MAD-S 1.6 cooled 6 melts of about 98 atoms (starting temperature 4200 to 4500 K) at 93 to 99 K/ps, with its pressure corrected to DFT's, to 45% of their starting temperature, and then to 300 K in a few ps. VASP, in r²SCAN+rVV10 without spin, then relaxed each glass's atoms and volume at 0 K. Springs kept the hot anions from pairing. So fast a quench leaves more disorder than a real glass has, and the composition may really crystallise or unmix.", "cells": 6, "density": {"method": "The volume that VASP's r²SCAN+rVV10 gave after the learned potential's quench.", "known_error": "It was 4% from the measured density (root mean square) in 45 oxide glasses and dense films.", "g_per_cm3": 7.4}, "thermal_conductivity": {"method": "Calculated by the harmonic theory of Allen and Feldman, in r²SCAN+rVV10 without spin, by our plane-wave PAW DFT code. That relaxed each cell's atoms again at its volume, to 0.003 eV/Å, and found its force constants by perturbation theory, at 500 eV and Γ. They were interpolated to 4×4×4 wavevectors, with the long-ranged forces of the Born charges. A mode's diffusivity sums its couplings to the others by the heat flux, and we gave that sum's delta function a Gaussian's standard deviation of 0.96 to 1 meV, which is four spacings of the lower half of the modes. The modes have Bose–Einstein statistics, and the structure is frozen at every temperature. Anharmonicity, the long free paths of sound waves, any electrons' heat and a film's interfaces are left out.", "known_error": "It usually reads low, and it failed its check on films. For about 55 bulk oxide glasses at room temperature, it gave a median 0.8 of the measured value, and 0.65 to 1.1 for eight in ten. About a quarter of those were measured as diffusivities, which we multiplied by our own heat capacities. For 19 oxide and nitride films the median was 0.8 too, but that range was 0.5 to 1.6, and it predicted the changes between one laboratory's films no better than assuming none. In–Zn and In–Ga–Zn oxides read 0.45 to 0.75, and no oxide of Hf or Zr could be checked. Other temperatures are nearly unchecked, and the cold values can be much lower still, as Si₃N₄'s was at 100 K.", "numerical_tests": "In tests on three to fourteen oxide cells each, other k-points, a higher cutoff or HSE06 moved the value at 300 K by under 2%. Twice the atoms moved Al₂O₃'s by 2%, and SiO₂'s by −1 ± 8%. VASP's force constants, with our own sum, agreed within 3% in two cells.", "cautions": ["Some of these results are doubtful; see the notes after them."], "at_300_k_w_per_m_k": 0.551, "its_standard_error_over_the_cells": 0.01, "by_cell_at_300_k_w_per_m_k": {"1": 0.532, "2": 0.535, "3": 0.559, "4": 0.54, "5": 0.531, "6": 0.607}, "thermal_diffusivity_at_300_k_mm2_per_s": 0.263, "by_temperature_w_per_m_k": {"100 K": 0.293, "150 K": 0.389, "200 K": 0.46, "250 K": 0.512, "300 K": 0.551, "400 K": 0.601, "500 K": 0.63, "600 K": 0.648}, "notes_on_the_results": {"cautions": ["In cells 2, 3 and 6, some interpolated modes away from Γ are imaginary, and are left out."]}}, "minimum_thermal_conductivity": {"method": "Cahill and Pohl's formula, for comparison, with the speeds of sound from Voigt's averages of VASP's r²SCAN+rVV10 elastic constants. For those a learned potential proposed how the ions follow a strain.", "known_error": "For about 75 oxides and nitrides, the value at 300 K was a median 1.0 times the measured one, and 0.7 to 1.6 for eight in ten. Such cells' Young's moduli average about a fifth under the measured ones, so the speeds are probably a tenth low.", "longitudinal_and_transverse_speeds_km_per_s": [3.46, 1.9], "at_300_k_w_per_m_k": 0.63, "at_high_temperature_w_per_m_k": 0.66}, "thermodynamics": {"method": "Our harmonic sums over the same r²SCAN+rVV10 modes of our DFT code, at constant volume.", "known_error": "They weren't checked against measurements. They leave out anharmonicity, expansion, the glass transition and the configurational entropy.", "heat_capacity_j_per_g_k": {"100 K": 0.137, "150 K": 0.189, "200 K": 0.229, "250 K": 0.26, "300 K": 0.282, "400 K": 0.312, "500 K": 0.329, "600 K": 0.34}, "vibrational_entropy_at_300_k_j_per_k_and_mole_of_atoms": 23.4, "zero_point_energy_mev_per_atom": 65.7}, "vibrations": {"method": "Our sums over the same harmonic r²SCAN+rVV10 modes and Allen–Feldman diffusivities of our DFT code, with the cells pooled. A participation ratio is 1 where all atoms share a mode's energy equally.", "known_error": "They weren't checked against measurements. In four cells of various glasses, VASP's wavenumbers agreed within about 5 cm⁻¹ (root mean square). So small a cell describes the lowest band poorly, and overstates a localised mode's participation ratio.", "columns": ["per cent of the modes", "their mean diffusivity in mm²/s", "per cent of the conductivity at 300 K", "their mean participation ratio at Γ", "per cent of the infrared intensity at Γ, by the Born charges of every cell"], "by_wavenumber_per_cm": {"0 to 100": [17.2, 0.332, 28.3, 0.19, 1.9], "100 to 200": [16.9, 0.249, 20.1, 0.34, 4.7], "200 to 300": [15.8, 0.263, 18.3, 0.36, 13.4], "300 to 400": [13.5, 0.264, 14.1, 0.33, 15.4], "400 to 500": [10.2, 0.186, 6.5, 0.23, 12.9], "500 to 600": [7.2, 0.204, 4.2, 0.16, 15.8], "600 to 700": [7.1, 0.246, 4.1, 0.18, 20.2], "700 to 800": [5.0, 0.304, 2.9, 0.18, 10.5], "800 to 900": [4.8, 0.205, 1.5, 0.16, 3.6], "900 to 1000": [2.2, 0.081, 0.2, 0.09, 1.5], "1000 to 1100": [0.1, 0.004, 0.0, 0.04, 0.0]}}, "dielectric_response": {"method": "Perturbation theory in r²SCAN+rVV10 by our DFT code, on a shifted 2×2×2 mesh, with the ions' part from the harmonic modes at Γ. One soft mode can dominate that part in a cell, so these are medians over every cell.", "known_error": "These weren't themselves checked against measurements. In 356 oxide cells both constants were a median 2% above those of a method in VASP, whose static constant erred by about 25% against measured oxides. That one was 1.6 to 1.8 times too high for five of nine films with much La or Zr, and only 0.4 to 0.6 of the four highest measured constants, those of Nb₂O₅, SrTa₂O₆, LaLuO₃ and a bismuth borate.", "electronic_dielectric_constant": 4.31, "static_dielectric_constant": 22.0, "mean_born_charges_e": {"Ge": 3.92, "O": -2.47, "Pb": 3.22, "Ta": 5.88, "Ti": 4.62}}, "run_times": ["r²SCAN+rVV10 relaxation, perturbation theory with a field and Allen–Feldman sums in our DFT code, 6 runs (96 to 102 atoms): 581 to 863 s each on 16 vCPUs (AMD EPYC)."]}